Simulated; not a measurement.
{"film": "amorphous InGaZnO₄ of low density (5.24 g/cm³)", "defect": "an oxygen vacancy", "method": "Plane-wave PAW DFT in VASP 6.6.1, with the potentials In_d, Ga_d_GW, Zn, O and H, at 450 eV, in a periodic amorphous cell of about 72 metal atoms, made self-consistent at the one k-point (¼, ¼, ¼). Each run begins with a rough one in PBEsol, which in a charged cell gives a BRMIX warning, as it starts from neutral atoms. Every run is a single point at a structure that r²SCAN relaxed in our DFT code, in a cell that a learned potential had quenched. A defect's structure is a minimum from a search about one site. It needn't be the lowest there, nor its charge the stable one. The cell has one defect for about 100 O, and a uniform background cancels any charge. Its O are matched to the perfect film's by the least movement, which also names any vacant site, and a distance from the defect is from the nearest of that site and its H. r²SCAN and LAK are meta-GGAs, and HSE06 is a screened hybrid. A hyperfine coupling, as ESR or ENDOR sees it, is between the cell's one unpaired electron and a nucleus, with the atoms at rest, scalar relativity and no spin–orbit coupling. It has an isotropic (Fermi contact) part and a dipolar one, and its principal values include both. The core's polarisation is included for O, and left out for the metals. The nuclear g-factors are 5.586 for ¹H, −0.758 for ¹⁷O, 1.231 for ¹¹⁵In, 1.344 for ⁶⁹Ga and 0.350 for ⁶⁷Zn, from PySCF's table. An atom's spin is that within its own sphere, so the atoms' spins add up to less than one, and H's small sphere holds only about 37% of a neutral H atom's. The spread is the share of the atoms over which the spin lies, by the participation ratio of their spins' sizes. The pattern's standard deviation is that in field of all the ESR lines together, resolved splittings included, from the couplings of all the cell's In, Ga and H, taken as those isotopes, over all directions, at a g of 2 and in a much greater field. It isn't one line's width, and where one nucleus gives most of it, ESR may see separate lines. In, Ga and Zn count as bonded to O within 2.65, 2.35 and 2.5 Å, and to H within 2.45, 2.2 and 2.25, and H to O within 1.3.", "film's_making": "The film is modelled by 8 cubic, periodic and stoichiometric cells of 168 atoms, with no surface and no hydrogen of their own. A learned potential cooled each from a melt, at 10 K/ps from 1,900 to 700 K, in a swollen box that it then released, which left it less dense, with wider voids. r²SCAN relaxed the cells to zero pressure, though a cube keeps a shear stress of about 1 GPa, and aged them: it put a vacancy (neutral, and +2) or a proton at each O, or a hydride beside each metal atom, relaxed, undid that and relaxed again, and kept any form that was over 0.04 eV lower with no O–O or metal–metal bond. A wider search can still find lower ones. A sputtered or ALD film isn't made so, and its structure may differ.", "known_errors": "Such a form is almost never the stable one, and many sites have none. Of about 2,100, 99% lay over the mean of the two neighbouring charges in HSE06, and a neutral H atom by 1.7 to 3.2 eV. In eight small radicals in r²SCAN, each element's largest principal values were on average within 3% of those of PySCF with all electrons. In another, whose spin lies in a p orbital of O, r²SCAN's isotropic part there was 50% too large, and HSE06's 4%. At a Zn with spin in its d shell, the core's term that is left out can exceed the isotropic coupling. In six defects' cells in r²SCAN, four k-points moved the largest isotropic coupling by at most 3%, though in three the gap closed, so a larger cell, which wasn't tried, might not hold the electron so. LAK's and HSE06's values are at r²SCAN's structure, and would differ at their own. No second code has repeated a film.", "lab_check": "Against the largest principal values at ten nuclei, of interstitial Zn in ZnSe, H in CaF₂, muonium in MgO and the radicals ZnH, GaO and InO, HSE06's median miss was 5%, with eight within 30%, which passes our bars of 15% and three quarters. r²SCAN's was 5%, and LAK's 6%. But the only Ga and In among them, in GaO and InO, were 46 and 68% too small in HSE06, 30 and 44% in r²SCAN, and 10 and 12% in LAK. We found no measured coupling of a vacancy, or in a film.", "series": "Hyperfine couplings: oxygen vacancies in amorphous InGaZnO₄ of low density (5.24 g/cm³)", "cell": {"name": "cell 8, site 117", "atoms_with_no_defect": "In24 Ga24 Zn24 O96", "side_Å": 13.34, "film's_density_g/cm³": 5.24}, "charge": "+1", "metals_about_the_vacant_site_in_the_perfect_film": "InZn2", "atoms_within_4_Å_of_the_defect_or_described_below,_by_their_numbers_in_this_cell,_xyz_in_Å": "the vacant site: 0.00 0.00 0.00; Zn 62: -1.33 -1.05 0.12; In 4: 1.38 -1.55 -0.83; Zn 59: -0.79 2.15 -0.49; O 134: -2.32 -0.39 1.61; O 102: -2.27 -0.64 -1.74; O 123: 0.73 2.70 -1.38; O 89: 0.66 -3.20 0.25; O 93: 3.14 -0.97 0.15; O 141: -2.75 1.84 -0.62; O 164: 2.86 1.18 -1.58; O 77: -2.16 -2.75 -0.23; O 86: -1.19 3.38 0.92; Zn 67: -3.52 0.85 0.88; O 82: 1.60 -1.84 -2.96; In 16: 2.49 3.09 -0.30; In 10: 2.03 -4.79 0.48; Ga 47: 2.48 -3.53 -3.03", "about_this_form": ["A wider search in r²SCAN has since found a lower form at this site and charge."], "electrons": "one more than O²⁻, OH⁻, H⁻ and H₂ need", "spin's_spread": {"r²SCAN": 0.044, "LAK": 0.044, "HSE06": 0.038}, "atom_with_the_most_spin_in_its_sphere": {"r²SCAN": "In 4", "LAK": "In 4", "HSE06": "In 4"}, "nuclei,_which_are_any_H_and_the_atoms_with_the_most_spin_or_contact_density": [{"nucleus": "¹¹⁵In of atom 4", "neighbours": "O at 2.10, 2.10, 2.16 and 2.60 Å; nearest metal Zn at 2.91 Å", "from_the_defect_Å": 2.24, "in_the_perfect_film": "O at 2.05, 2.13, 2.16, 2.20 and 2.30 Å; nearest metal Ga at 3.07 Å", "moved_from_there_Å": 0.38, "spin_in_s,_p_and_d": {"r²SCAN": "0.097 0.078 0.007", "LAK": "0.102 0.083 0.003", "HSE06": "0.114 0.080 0.009"}, "isotropic_coupling_MHz": {"r²SCAN": 2951, "LAK": 2903, "HSE06": 3178}, "principal_values_MHz": {"r²SCAN": [2866, 2868, 3121], "LAK": [2814, 2816, 3080], "HSE06": [3084, 3088, 3363]}}, {"nucleus": "¹⁷O of atom 89", "neighbours_(and_how_many_O_each_metal_has)": "In at 2.10 Å (4 O), In at 2.11 Å (6 O), In at 2.15 Å (5 O)", "from_the_defect_Å": 3.28, "in_the_perfect_film": "In at 2.09 Å (6 O), In at 2.13 Å (5 O), In at 2.16 Å (5 O)", "moved_from_there_Å": 0.37, "spin_in_s,_p_and_d": {"r²SCAN": "0.008 0.087 0.000", "LAK": "0.008 0.087 0.000", "HSE06": "0.009 0.089 0.000"}, "isotropic_coupling_MHz": {"r²SCAN": -68, "LAK": -72, "HSE06": -70}, "principal_values_MHz": {"r²SCAN": [-51, -52, -102], "LAK": [-56, -57, -102], "HSE06": [-53, -53, -105]}}, {"nucleus": "⁶⁷Zn of atom 62", "neighbours": "O at 1.90, 1.93 and 2.13 Å; nearest metal Ga at 2.75 Å", "from_the_defect_Å": 1.7, "in_the_perfect_film": "O at 1.86, 1.87 and 1.97 Å; nearest metal Zn at 2.83 Å", "moved_from_there_Å": 0.84, "spin_in_s,_p_and_d": {"r²SCAN": "0.034 0.040 0.007", "LAK": "0.035 0.041 0.006", "HSE06": "0.036 0.041 0.006"}, "isotropic_coupling_MHz": {"r²SCAN": 152, "LAK": 147, "HSE06": 153}, "principal_values_MHz": {"r²SCAN": [143, 146, 167], "LAK": [137, 140, 163], "HSE06": [144, 147, 169]}}, {"nucleus": "¹⁷O of atom 102", "neighbours_(and_how_many_O_each_metal_has)": "In at 2.07 Å (4 O), Ga at 2.07 Å (5 O), Zn at 2.09 Å (4 O), Zn at 2.13 Å (3 O)", "from_the_defect_Å": 2.93, "in_the_perfect_film": "Ga at 1.87 Å (4 O), Zn at 2.03 Å (4 O), In at 2.04 Å (4 O)", "moved_from_there_Å": 0.45, "spin_in_s,_p_and_d": {"r²SCAN": "0.003 0.042 0.000", "LAK": "0.004 0.046 0.000", "HSE06": "0.003 0.037 0.000"}, "isotropic_coupling_MHz": {"r²SCAN": -29.0, "LAK": -31.9, "HSE06": -28.1}, "principal_values_MHz": {"r²SCAN": [-20.7, -20.9, -45.3], "LAK": [-23.5, -23.8, -48.3], "HSE06": [-20.6, -20.8, -42.9]}}, {"nucleus": "¹¹⁵In of atom 10", "neighbours": "O at 2.11, 2.12, 2.14, 2.19, 2.24 and 2.36 Å; nearest metal Ga at 3.00 Å", "from_the_defect_Å": 5.23, "in_the_perfect_film": "O at 2.09, 2.17, 2.19, 2.19, 2.23 and 2.38 Å; nearest metal Ga at 2.95 Å", "moved_from_there_Å": 0.21, "spin_in_s,_p_and_d": {"r²SCAN": "0.004 0.003 0.002", "LAK": "0.004 0.003 0.002", "HSE06": "0.004 0.003 0.002"}, "isotropic_coupling_MHz": {"r²SCAN": 104, "LAK": 96, "HSE06": 95}, "principal_values_MHz": {"r²SCAN": [98, 100, 113], "LAK": [91, 92, 105], "HSE06": [90, 91, 105]}}, {"nucleus": "⁶⁹Ga of atom 47", "neighbours": "O at 1.86, 1.86, 1.91 and 1.92 Å; nearest metal Ga at 2.97 Å", "from_the_defect_Å": 5.27, "in_the_perfect_film": "O at 1.83, 1.84, 1.87 and 1.93 Å; nearest metal Ga at 3.03 Å", "moved_from_there_Å": 0.19, "spin_in_s,_p_and_d": {"r²SCAN": "0.002 0.001 0.001", "LAK": "0.001 0.001 0.001", "HSE06": "0.001 0.001 0.001"}, "isotropic_coupling_MHz": {"r²SCAN": 30.4, "LAK": 26.8, "HSE06": 24.9}, "principal_values_MHz": {"r²SCAN": [29.3, 29.7, 32.0], "LAK": [25.7, 26.1, 28.8], "HSE06": [23.9, 24.4, 26.6]}}], "ESR_pattern's_standard_deviation_mT": {"whole": {"r²SCAN": 303.3, "LAK": 298.4, "HSE06": 326.6}, "without_the_nucleus_that_adds_most": {"r²SCAN": 11.2, "LAK": 10.4, "HSE06": 10.2}}, "run_times": ["r²SCAN single point with spin, and hyperfine couplings, in VASP (167 atoms): 1,603 s on 16 vCPUs (Intel Xeon).", "LAK single point with spin, and hyperfine couplings, in VASP (167 atoms): 2,070 s on 16 vCPUs (AMD EPYC).", "HSE06 single point with spin, and hyperfine couplings, in VASP (167 atoms): 3,346 s on 32 vCPUs (AMD EPYC)."]}